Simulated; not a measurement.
{"formula": "Ta3PoI7", "space_group": "P3m1", "property": "spin–orbit splittings at the band edges", "method": {"name": "r²SCAN with spin–orbit coupling", "program": "dft", "known_error": "In our tests on 11 semiconductors with no atom heavier than tellurium, r²SCAN's split-off energies were typically 5% under the measured ones (in Carrier and Wei, arXiv:cond-mat/0403409), while its gaps are usually too narrow, and its spin splittings have had only one test against measurement (Sakano et al., arXiv:1205.3005)."}, "notes": ["The bands, and so the gap, were made self-consistent with spin–orbit coupling, with no atom moved.", "Coordinates of k are in the reciprocal axes of the conventional cell.", "The remaining notes are on the crystal's structure and ground state.", "Nearly all the compounds of Po from which the hull is built are copies of like elements' compounds, so a missing competing phase is likelier than usual.", "Without spin–orbit coupling, the gap in r²SCAN+rVV10 of a compound of Pb, Bi or Po can be far wider than the real one, as it is in PbTe and Bi₂Te₃.", "With spin–orbit coupling a gap in r²SCAN+rVV10 is usually too narrow, so it needn't be nearer the real one than the gap without."], "caution": "Some of these results are doubtful; see the notes after them.", "structure": {"cell": {"a": 7.633, "c": 7.113}, "sites": [["Ta", "3d", 0.1303, 0.8697, 0], ["Po", "1a", 0, 0, 0.3099], ["I", "1b", "1/3", "2/3", 0.7927], ["I", "3d", 0.5012, 0.4988, 0.2142], ["I", "3d", 0.8306, 0.1694, 0.7406]], "relaxed_in": "r²SCAN+rVV10", "starting_structure": "a calculated one, made by putting other elements into a structure from the Materials Project or the Crystallography Open Database, with its cell estimated from like compounds, by learned potentials and a fit to DFT's volumes"}, "values": {"r²SCAN_gap_without_the_coupling_eV": 0.59, "r²SCAN_gap_with_the_coupling_eV": 0.48, "valence_top_at": "near k = (0, 0, 0.05)", "conduction_bottom_at": "near k = (0.02, 0.01, 0)", "valence_spin_splitting_meV": 24, "valence_spin_splitting_coefficient_α_eV_Å": 0.27, "conduction_spin_splitting_meV": 6, "conduction_spin_splitting_coefficient_α_eV_Å": 0.12}, "ground_state": {"method": "r²SCAN+rVV10", "program": "dft", "energy_above_hull_meV_per_atom": 3, "magnetic_order": "none"}, "notes_on_the_results": {"notes": ["r²SCAN's gap with the coupling, 0.48 eV, is well under HSE06's with spin–orbit coupling, 0.90, which can make the spin splittings many times too large.", "Without the coupling, neither edge is a threefold level that lies clear of the other bands, so no split-off energy is given.", "Spins at the valence edge: the band's two branches lie 24 meV apart. The edge lies 0.046 Å⁻¹ from Γ, where time reversal makes them meet, and 6.6 meV higher than the band there. Near Γ they part by 2αk, with a linear coefficient α of 0.27 eV Å along [0 0 1] and next to nothing across it. The two branches carry next to no spin.", "Spins at the conduction edge: the band's two branches lie 6.2 meV apart. The edge lies 0.026 Å⁻¹ from Γ, where time reversal makes them meet, and 1.4 meV lower than the band there. Near Γ they part by 2αk, with a linear coefficient α of 0.12 eV Å across [0 0 1] and next to nothing along it. The spins circle round the point at right angles to k, in Rashba's pattern. Their component along any one axis makes up at most 50% of their squared length, with each direction of k weighted by its splitting squared. Rashba's pattern makes up 100% of the spins' squared length, with the same weights."]}, "run_times": {"this_property": ["r²SCAN single point, 2 runs (11 atoms): 48 s (36 k-points) and 95 s (150 k-points) on 4 vCPUs (Intel Xeon).", "r²SCAN single point with band energies (11 atoms, 80 k-points, bands at 51 k-points): 22 s on 16 vCPUs (Intel Xeon).", "r²SCAN single point with band energies (11 atoms, 80 k-points, bands at 10 k-points): 53 s on 4 vCPUs (Intel Xeon).", "r²SCAN+SOC single point with band energies (11 atoms, 48 k-points, with a search for the band edges over many further k-points): 5.8 min on 16 vCPUs (Intel Xeon).", "Together these used 1.9 vCPU-hours."]}}